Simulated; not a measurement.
{"formula": "Rb3DyBi2Te6", "space_group": "C2/m", "property": "effective masses", "method": {"name": "r²SCAN+rVV10 without spin–orbit coupling or phonons, as the bare bands' conductivity masses, averaged over each edge's carriers at 300 K", "program": "Our DFT code and BoltzTraP2 26.3.1", "known_error": "Without spin–orbit coupling, masses in compounds of Tl, Pb, Bi, Po or At can be far off, and in our tests on two lead chalcogenides were about four times the measured ones or more."}, "notes": ["A carrier's mass is the harmonic mean over directions.", "The distance to the next band is the least at one k-point, among the states within 0.1 eV of the edge.", "Spin–orbit coupling on its heavy atoms can change the masses markedly.", "Real 4f levels, which are left out, can lie within the gap, and then take the place of a band edge.", "Coordinates of k are in the reciprocal axes of the conventional cell.", "The remaining notes are on the crystal's structure and ground state.", "Dy is calculated as trivalent, with its 4f electrons held in the core, so their moment and levels are left out. Its PAW file is pslibrary's, regenerated with an added f projector that was set by agreement with VASP.", "Without spin–orbit coupling, the gap in r²SCAN+rVV10 of a compound of Pb, Bi or Po can be far wider than the real one, as it is in PbTe and Bi₂Te₃."], "values": {"electron_mass_mₑ": 0.45, "electron_masses_by_direction_mₑ": {"along a": 0.3, "along b": 0.31, "normal to the ab plane": 7.1}, "electron_density_of_states_mass_mₑ": 0.8, "effective_density_of_conduction_states_at_300_K_per_cm3": 1.8e+19, "conduction_bottom_at": "zone-boundary point k = (0, 0, 0.5)", "distance_to_the_next_conduction_band_eV": 0.4, "hole_mass_mₑ": 1.0, "hole_masses_by_direction_mₑ": {"along b": 0.71, "along a": 0.72, "normal to the ab plane": 20}, "hole_density_of_states_mass_mₑ": 5.9, "effective_density_of_valence_states_at_300_K_per_cm3": 3.6e+20, "valence_top_at": "zone-boundary point k = (0, 1, 0.5)", "distance_to_the_next_valence_band_eV": 0.03}, "structure": {"cell": {"a": 7.874, "b": 13.637, "c": 8.839, "beta": 107.26}, "sites": [["Rb", "2a", 0, 0, 0], ["Rb", "4g", 0, 0.331, 0], ["Dy", "2d", 0, 0.5, 0.5], ["Bi", "4h", 0, 0.1664, 0.5], ["Te", "4i", 0.2396, 0, 0.7041], ["Te", "8j", 0.2319, 0.3357, 0.7031]], "relaxed_in": "r²SCAN+rVV10", "starting_structure": "a calculated one from the Alexandria database"}, "ground_state": {"method": "r²SCAN+rVV10", "program": "our DFT code", "energy_above_hull_meV_per_atom": 3, "magnetic_order_without_4f_moments": "none"}, "run_times": {"this_property": ["Our DFT code, r²SCAN+rVV10 single point with band energies, 6 runs (12 atoms, 3×3×3 k-mesh): from 5 s (bands at 38 k-points) to 38 s (bands at 320 k-points) on 16 vCPUs, summing to 2.6 min.", "BoltzTraP2, band interpolation and Boltzmann transport (12 atoms, 7 bands, 779 irreducible k-points): 20 s on 4 vCPUs (Intel Xeon).", "Together these used 42 vCPU-minutes."]}}